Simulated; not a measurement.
{"material": "amorphous Fe₇₁B₁₉P₁₀", "nominal_atomic_percent": {"B": 19.0, "Fe": 71.0, "P": 10.0}, "how_its_cells_were_made": "The learned potential PET-OMat-S 1.0 cooled 4 melts of about 100 atoms (starting temperature 2400 to 2500 K) at 65 to 70 K/ps, with its pressure corrected to DFT's, to 45% of their starting temperature, and then to 300 K in a few ps. VASP, in r²SCAN at one k-point, with collinear spin from a ferromagnetic start, then relaxed each glass's atoms and volume at 0 K. So fast a quench leaves more disorder than a real glass has, and the composition may really crystallise or unmix.", "cell": "Number 3 of 4. One cell's values scatter about the glass's.", "atoms_in_the_cell": {"B": 18, "Fe": 69, "P": 10}, "structure": {"method": "A learned potential's quench, relaxed in r²SCAN by VASP.", "cubic_cell_side_angstrom": 10.096, "positions_angstrom": {"B": [[3.36, 4.99, 6.48], [3.93, 7.1, 1.33], [9.0, 6.73, 0.04], [6.43, 4.32, 0.29], [3.6, 1.38, 5.19], [0.21, 3.71, 8.64], [7.47, 2.98, 0.63], [6.49, 1.61, 4.56], [0.91, 8.24, 8.81], [2.65, 5.29, 9.6], [3.39, 1.48, 2.13], [5.67, 5.91, 4.16], [5.09, 2.34, 5.51], [7.52, 8.31, 3.58], [4.88, 1.54, 9.45], [2.38, 5.08, 3.31], [8.53, 0.79, 2.78], [0.46, 6.51, 5.6]], "Fe": [[8.57, 4.46, 9.61], [1.93, 4.42, 7.86], [2.96, 3.0, 6.29], [6.3, 5.2, 8.56], [5.3, 2.74, 0.97], [6.29, 9.97, 3.04], [8.22, 6.75, 8.22], [8.88, 8.88, 9.52], [6.89, 1.81, 6.54], [7.6, 6.22, 3.39], [3.18, 8.92, 1.4], [0.7, 3.96, 2.95], [4.13, 4.35, 4.43], [9.43, 2.68, 7.12], [7.06, 6.26, 0.6], [4.36, 1.42, 7.41], [2.76, 7.53, 9.53], [4.52, 8.56, 7.36], [2.06, 6.75, 7.15], [1.76, 5.04, 5.2], [7.55, 0.95, 0.58], [4.95, 0.35, 1.16], [3.69, 6.66, 3.41], [9.73, 5.24, 7.11], [0.58, 6.05, 9.23], [5.22, 7.67, 9.75], [5.75, 4.67, 2.44], [1.23, 3.83, 0.27], [5.74, 7.53, 2.36], [9.72, 1.84, 9.6], [2.42, 2.49, 3.86], [1.73, 1.98, 8.25], [7.86, 0.03, 4.71], [6.11, 10.08, 8.75], [8.63, 2.36, 4.55], [0.6, 7.85, 0.92], [8.72, 7.41, 5.2], [6.57, 3.81, 4.63], [8.4, 7.84, 1.72], [9.22, 2.61, 1.68], [4.54, 5.42, 0.48], [0.47, 1.0, 3.7], [9.9, 0.16, 1.41], [3.26, 3.8, 1.9], [1.43, 9.96, 9.81], [4.52, 6.43, 5.81], [5.23, 3.96, 6.81], [3.91, 3.53, 8.99], [1.52, 1.06, 5.96], [7.02, 5.81, 5.93], [0.63, 6.62, 3.4], [10.0, 7.84, 7.15], [0.08, 0.07, 7.85], [2.95, 1.71, 0.19], [6.53, 2.69, 8.83], [9.55, 5.47, 1.54], [5.25, 0.12, 5.45], [4.79, 2.1, 3.44], [9.23, 4.85, 4.84], [4.13, 5.96, 8.17], [6.09, 7.98, 4.93], [9.45, 8.96, 3.43], [2.23, 9.28, 7.33], [7.58, 9.01, 6.96], [2.12, 5.97, 1.43], [1.39, 8.33, 4.99], [3.28, 10.04, 3.69], [7.01, 2.23, 2.62], [3.72, 9.86, 9.18]], "P": [[6.14, 7.19, 7.44], [6.7, 8.96, 0.7], [8.22, 4.15, 2.95], [1.45, 8.95, 2.78], [9.79, 9.66, 5.7], [0.68, 3.06, 5.28], [3.61, 8.45, 5.36], [1.34, 1.99, 1.72], [7.6, 3.97, 6.97], [8.12, 0.9, 8.22]]}}, "density": {"method": "The volume that VASP's r²SCAN gave after the learned potential's quench.", "known_error": "Against 31 measured amorphous metals it was 3% high on average, and its root-mean-square error in a change was 9%.", "g_per_cm3": 7.03}}